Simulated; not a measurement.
{"formula": "TaNiTe5", "space_group": "Cmcm", "property": "phonon spectrum", "method": {"name": "harmonic phonons by finite displacements in r²SCAN+rVV10", "program": "The DFT code for the forces and phonopy 4.13 for the interpolation, with our own scripts for the force constants and sums", "known_error": "In our tests on crystals that r²SCAN makes metals without moments, the entropy at 298 K was typically 2% from the measured one and at worst 13% too low (13 crystals), the highest optical frequency at Γ, without any longitudinal shift, typically 4% and at worst 14% (14), and the zone's boundary wasn't tested."}, "notes": ["The force constants are from frozen waves at 6 distinct wavevectors, on a superlattice that is at least 7 Å across. One 10.5 Å across wasn't run, since it might have passed our limits on one calculation's memory, time or number of runs. The softest waves were calculated again with more k-points.", "The electrons are smeared by 0.15 eV, which weakens any anomaly that comes from the Fermi surface.", "The sums over the modes are given whether or not the crystal survives to each temperature, and leave out anharmonicity, thermal expansion and the electrons' part.", "The k-points can move a metal's low modes far: in our tests a denser mesh raised one by half in one metal, and made a large imaginary one real in another.", "An instability that the Fermi surface causes between the calculated wavevectors could be missed, as could a weak one to a uniform strain.", "The Debye temperature is that of a Debye spectrum with the same mean frequency, and can lie far from the usual one, which rests on the sound waves.", "The dispersion's lines are in the reciprocal axes of the conventional cell, and run from Γ up to the wave that doubles the primitive cell. A point with * is interpolated, which is least sure for the lowest branches, and can make a real mode imaginary. On a superlattice under 10 Å across, a low mode with * can be off by half or more, as one was in our test of HfVGe.", "Wavevectors q are in the reciprocal axes of the conventional cell. After ≡ comes the shortest equivalent one.", "The values leave out spin–orbit coupling."], "caution": "Some of these results are doubtful; see the notes after them.", "structure": {"cell": {"a": 3.682, "b": 13.438, "c": 15.102}, "sites": [["Ni", "4a", 0, 0, 0], ["Ta", "4c", 0, 0.4884, 0.25], ["Te", "4c", 0, 0.8298, 0.25], ["Te", "8f", 0, 0.0993, 0.1446], ["Te", "8f", 0, 0.3957, 0.0741]], "relaxed_in": "r²SCAN+rVV10", "starting_structure": "a calculated one from the Materials Project"}, "values": {"has_imaginary_modes": false, "highest_frequency_cm-1": 232, "optical_frequencies_at_gamma_cm-1": [35, 35, 44, 52, 59, 73, 76, 79, 88, 92, 95, 98, 99, 100, 101, 105, 108, 110, 111, 114, 118, 122, 128, 136, 141, 151, 154, 159, 162, 185, 185, 192, 192, 207, 210, 220, 222, 229, 231], "frequencies_at_zone_boundary_cm-1": {"q = (0, 0, 1/2)": [12, 12, 25, 25, 40, 40, 61, 61, 66, 66, 82, 82, 96, 96, 98, 98, 102, 102, 105, 105, 111, 111, 115, 115, 125, 125, 139, 139, 153, 153, 160, 160, 185, 185, 192, 192, 209, 209, 221, 221, 231, 231], "q = (1, 0, 0) ≡ (0, 1, 0)": [12, 19, 29, 36, 50, 50, 53, 54, 75, 76, 79, 86, 91, 91, 94, 100, 100, 105, 105, 107, 108, 109, 114, 119, 123, 129, 132, 135, 152, 155, 159, 163, 185, 186, 192, 194, 207, 211, 220, 223, 229, 232], "q = (1, 0, 1/2) ≡ (0, 1, 1/2)": [32, 32, 32, 32, 41, 41, 62, 62, 68, 68, 81, 81, 96, 96, 98, 98, 102, 102, 105, 105, 109, 109, 117, 117, 126, 126, 134, 134, 155, 155, 161, 161, 186, 186, 192, 192, 209, 209, 222, 222, 231, 231], "q = (1/2, 1/2, 0)": [58, 73, 75, 75, 76, 79, 80, 86, 89, 90, 96, 99, 103, 105, 105, 106, 112, 114, 115, 119, 123, 125, 130, 132, 136, 138, 145, 146, 147, 147, 172, 173, 174, 175, 178, 180, 217, 217, 220, 220, 227, 230], "q = (1/2, 1/2, 1/2)": [69, 69, 73, 73, 80, 80, 86, 86, 91, 91, 91, 91, 103, 103, 108, 108, 114, 114, 117, 117, 128, 128, 130, 130, 134, 134, 147, 147, 148, 148, 173, 173, 176, 176, 178, 178, 219, 219, 219, 219, 228, 228]}, "dispersion_cm-1": {"(ζ, 0, 0)": {"ζ = 0": [0, 0, 0, 35, 35, 44, 52, 59, 73, 76, 79, 88, 92, 95, 98, 99, 100, 101, 105, 108, 110, 111, 113, 118, 122, 128, 136, 141, 151, 154, 159, 162, 185, 185, 192, 192, 207, 210, 220, 222, 229, 231], "ζ = 1/2*": [58, 74, 74, 75, 75, 80, 81, 86, 89, 90, 97, 99, 103, 104, 106, 106, 112, 114, 115, 120, 123, 125, 130, 132, 136, 138, 145, 146, 147, 147, 172, 173, 174, 175, 178, 180, 217, 217, 220, 220, 227, 230], "ζ = 1": [12, 19, 29, 36, 50, 50, 53, 54, 75, 76, 79, 86, 91, 91, 94, 100, 100, 105, 105, 107, 108, 109, 114, 119, 123, 129, 132, 135, 152, 155, 159, 163, 185, 186, 192, 194, 207, 211, 220, 223, 229, 232]}, "(0, ζ, 0)": {"ζ = 0": [0, 0, 0, 35, 35, 44, 52, 59, 73, 76, 79, 88, 92, 95, 98, 99, 100, 101, 105, 108, 110, 111, 113, 118, 122, 128, 136, 141, 151, 154, 159, 162, 185, 185, 192, 192, 207, 210, 220, 222, 229, 231], "ζ = 1/2*": [8, 14, 25, 32, 43, 47, 52, 57, 74, 76, 81, 87, 90, 91, 97, 100, 101, 103, 105, 107, 109, 110, 114, 119, 122, 129, 134, 138, 152, 154, 159, 163, 185, 185, 192, 193, 207, 210, 220, 223, 229, 232], "ζ = 1": [12, 19, 29, 36, 50, 50, 53, 54, 75, 76, 79, 86, 91, 91, 94, 100, 100, 105, 105, 107, 108, 109, 114, 119, 123, 129, 132, 135, 152, 155, 159, 163, 185, 186, 192, 194, 207, 211, 220, 223, 229, 232]}, "(0, 0, ζ)": {"ζ = 0": [0, 0, 0, 35, 35, 44, 52, 59, 73, 76, 79, 88, 92, 95, 98, 99, 100, 101, 105, 108, 110, 111, 113, 118, 122, 128, 136, 141, 151, 154, 159, 162, 185, 185, 192, 192, 207, 210, 220, 222, 229, 231], "ζ = 1/4*": [4, 12, 21, 24, 36, 47, 54, 58, 71, 72, 80, 84, 93, 96, 98, 99, 101, 102, 104, 107, 110, 111, 114, 118, 123, 127, 137, 141, 152, 154, 160, 162, 185, 185, 192, 192, 208, 210, 220, 222, 230, 231], "ζ = 1/2": [12, 12, 25, 25, 40, 40, 61, 61, 66, 66, 82, 82, 96, 96, 98, 98, 102, 102, 105, 105, 111, 111, 115, 115, 125, 125, 139, 139, 153, 153, 160, 160, 185, 185, 192, 192, 209, 209, 221, 221, 231, 231]}}, "density_of_states": {"bin_width_cm-1": 20, "percent_of_modes": [0, 3, 5, 10, 14, 19, 13, 6, 9, 6, 8, 7]}, "mean_frequency_cm-1": 128, "mean_frequency_by_element_cm-1": {"Ni": 200, "Ta": 137, "Te": 112}, "debye_temperature_of_the_mean_frequency_K": 245, "widest_gap_cm-1": 13, "branch_groups": [{"branches": 36, "range_cm-1": [0, 194], "kinetic_energy_percent": {"Te": 81, "Ta": 17}}, {"branches": 6, "range_cm-1": [207, 232], "kinetic_energy_percent": {"Ni": 85, "Te": 14}}], "zero_point_energy_meV_per_atom": 23.8, "vibrational_free_energy_meV_per_atom": {"50 K": 23, "100 K": 17, "200 K": -7, "298 K": -44, "600 K": -198, "1000 K": -463}, "vibrational_entropy_J_per_K_mol_atoms": {"50 K": 5.6, "100 K": 15.8, "200 K": 30.5, "298 K": 40.0, "600 K": 57.1, "1000 K": 69.7}, "isochoric_heat_capacity_J_per_K_mol_atoms": {"50 K": 10.3, "100 K": 18.7, "200 K": 23.0, "298 K": 24.0, "600 K": 24.7, "1000 K": 24.9}, "isochoric_specific_heat_at_298_K_J_per_g_K": 0.192, "mean_on_site_force_constant_N_per_m": {"Ni": 148, "Ta": 230, "Te": 106}, "rms_displacement_along_one_axis_at_298_K_Å": {"Ni": 0.093, "Ta": 0.08, "Te": 0.096}, "rms_displacement_along_one_axis_at_0_K_Å": {"Ni": 0.042, "Ta": 0.03, "Te": 0.038}, "rms_displacement_by_axis_at_298_K_Å": {"Ni": {"a": 0.086, "b": 0.11, "c": 0.08}, "Ta": {"a": 0.074, "b": 0.09, "c": 0.076}, "Te": {"a": 0.087, "b": 0.103, "c": 0.096}}}, "ground_state": {"method": "r²SCAN+rVV10", "program": "dft", "energy_above_hull_meV_per_atom": 0, "magnetic_order": "none"}, "notes_on_the_results": {"notes": ["The zone's boundary is listed only where a wave doubles the cell. The softest mode there has 73% of its kinetic energy on Te and 20% on Ta, and moves the atoms mostly along b.", "The displacements are rough, since they rest on long waves that slide layers, chains or molecules past one another."]}, "run_times": {"this_property": ["r²SCAN+rVV10 single point, 79 runs: from 28 s (14 atoms, 640 k-points) to 13 min (28 atoms, 320 k-points) on 16 vCPUs, summing to 3.4 h.", "phonopy, phonon spectrum and thermal properties from given force constants (14 atoms): 2 s on 4 vCPUs (AMD EPYC).", "phonopy, phonon density of states from given force constants (14 atoms): 2 s on 4 vCPUs (AMD EPYC).", "phonopy, phonon dispersion from given force constants (14 atoms): 2 s on 4 vCPUs (AMD EPYC).", "Together these used 54 vCPU-hours."]}}